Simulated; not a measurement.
{"formula": "LuNi2B2C", "space_group": "I4/mmm", "property": "the elastic constants, and the bulk, shear and Young's moduli", "method": {"name": "small strains, starting from the crystal as relaxed in vdW-DF-cx", "program": "VASP 6.6.1", "run_in": "vdW-DF-cx", "as_run": ["VASP strained the relaxed crystal, in vdW-DF-cx."], "in_general": "The cell is strained slightly along each independent direction, its atoms are relaxed, and the elastic constants are read from the stresses, in the ground state's own method and magnetic order. The moduli are Hill's means for a dense polycrystal at 0 K. They say how a perfect crystal gives at first, and nothing of when it yields or breaks. Our DFT code, VASP or ABINIT gives the forces and stresses, and our own scripts fit the constants to them. Outside our DFT code they also relax the atoms, and they correct VASP's stress for its cutoff."}, "notes": ["VASP strained the relaxed crystal, in vdW-DF-cx."], "values": {"bulk_modulus_in_GPa": 202, "shear_modulus_in_GPa": 77, "Young's_modulus_in_GPa": 205}, "structure": {"cell": {"a": 3.44, "c": 10.513}, "sites": [["Lu", "2a", 0, 0, 0], ["Ni", "4d", 0, 0.5, 0.25], ["B", "4e", 0, 0, 0.3581], ["C", "2b", 0, 0, 0.5]], "relaxed_in": "vdW-DF-cx", "starting_structure": "a calculated one from the Materials Project"}, "notes_on_the_results": {"notes": ["Elastic constants in GPa (atoms relaxed under strains of about 2%, x along a and y in the plane of a and b): C₁₁ = 289, C₁₂ = 174, C₁₃ = 142, C₃₃ = 320, C₄₄ = 57.4, C₆₆ = 151.", "A polycrystal, by Hill's mean: bulk modulus 202 GPa, shear modulus 77.0 GPa, Young's modulus 205 GPa, Poisson's ratio 0.33."]}, "run_times": {"this_calculation": ["The learned potential PET-OMat, finite-difference Hessian to precondition DFT's relaxation, 4 runs (6 atoms): 8 to 9 s each on 4 vCPUs (Intel Xeon), summing to 33 s.", "VASP, vdW-DF-cx relaxation in a fixed cell for the elastic constants, 4 runs (6 atoms, 20×20×20 k-mesh, 3 steps): 31 min to 1.9 h each on 16 vCPUs, summing to 4.6 h.", "Together these used 74 vCPU-hours."]}}